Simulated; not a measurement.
{"material": "amorphous Al₄₂Ba₃₅Si₂₃ oxide", "family": "silicate glasses and oxynitrides", "design": {"base": "Al", "second": "Si", "second_percent": 23, "third": "Ba", "third_percent": 35, "fourth": null, "fourth_percent": 0, "nitrogen": 0}, "nominal_atomic_percent": {"Al": 17.21, "Ba": 14.34, "O": 59.02, "Si": 9.43}, "method": "One cell of this glass, which learned potentials quenched from the melt and DFT then relaxed. One cell's values scatter about the glass's. Springs kept the hot anions from pairing. So fast a quench leaves more disorder than a real glass has, and the composition may really crystallise or unmix. VASP then calculated the cells in r²SCAN+rVV10 at one k-point, without spin. A cell counts as relaxed if no force is over 0.15 eV/Å. A learned potential proposes how the ions follow a strain or a field, and directions in which it slides are pinned. That can leave one cell's modulus a fifth too high. The moduli are Voigt's averages, an upper bound. Neighbours are counted within 1.32 times the cation's usual distance to its three nearest anions, and their means are over the cations. The mean bond length averages each kind of bond's median. The formation energy is from the elements' crystals and molecules, whose runs had their own cutoff and k-meshes, with no correction. The electrons' responses are plain r²SCAN's. The spectrum is of independent electrons on a finer mesh, with the empty bands raised by HSE06's shift. Tauc's line is fitted where α is 30,000 to 200,000 per cm, and no gap is given where it ends well below the cells' lowest transitions. The index is at 633 nm, from ε∞ in a finite field, with that spectrum's dispersion.", "check_against_measurements": {"summary": "Against measurements on dense films and bulk glasses of oxides and oxynitrides, this method's mean error, and its root-mean-square error in a change, were: density 1% low and 5% (45 cases); Young's modulus 18% low and 21% (29 cases); index 1% high and 3% (34 cases); dielectric constant κ 3% low and 37% (76 cases); Tauc gap 13% low and 23% (31 cases, and 1 with no value). Over amorphous materials of all sorts, they were 1% high and 2% for 50 bond lengths, and 1% high and 13% for 53 coordination numbers. No formation energy or thermal conductivity was compared.", "properties": {"density": {"bar": "met", "least_change_taken_as_resolved": "12%"}, "Young's modulus": {"bar": "missed, with an error in a change of 21% (23% among films), against a bar of 11% and 64% for predicting no change", "least_change_taken_as_resolved": "26%"}, "refractive index": {"bar": "missed, with an error in a change of 4.1% among films, against a bar of 3.5% and 19% for predicting no change", "least_change_taken_as_resolved": "7%"}, "dielectric constant κ": {"bar": "missed, with an error in a change of 37% (45% among films), against a bar of 15% and 90% for predicting no change", "least_change_taken_as_resolved": "45%"}, "Tauc gap": {"bar": "missed, with an error in a change of 23%, against a bar of 9% and 39% for predicting no change", "least_change_taken_as_resolved": "26%"}, "mean bond length": {"bar": "missed, with an error in a change of 2.7% among films, against a bar of 2% and 22% for predicting no change", "least_change_taken_as_resolved": "4%"}, "mean coordination number": {"bar": "missed, with an error in a change of 13% (15% among films), against a bar of 10% and 69% for predicting no change", "least_change_taken_as_resolved": "17%"}}}, "atoms_in_the_cell": {"Al": 18, "Ba": 15, "O": 62, "Si": 10}, "density_g_per_cm3": 3.775, "youngs_modulus_gpa": 61.453, "mean_coordination": 5.093, "mean_bond_length_angstrom": 2.24, "formation_energy_ev_per_atom": -3.228, "bulk_modulus_gpa": 53.51, "shear_modulus_gpa": 23.481, "failures": [], "structure_from_the_learned_potential": {"cubic_cell_side_angstrom": 11.839, "positions_angstrom": {"Al": [[3.87, 9.227, 7.366], [4.652, 8.454, 4.446], [6.377, 10.239, 6.499], [8.558, 0.574, 5.448], [11.291, 11.225, 5.776], [0.982, 11.805, 1.114], [8.667, 2.779, 7.761], [0.564, 5.198, 10.59], [0.933, 2.744, 0.149], [2.959, 9.786, 1.967], [1.687, 4.834, 4.184], [1.26, 7.497, 9.096], [5.324, 5.714, 5.647], [3.436, 7.574, 11.612], [0.752, 10.026, 8.152], [9.816, 3.587, 10.474], [8.352, 5.719, 6.316], [6.499, 7.715, 7.824]], "Ba": [[9.653, 7.775, 9.34], [11.542, 4.727, 7.073], [2.972, 11.063, 10.313], [6.057, 11.437, 3.318], [5.85, 6.222, 1.94], [1.678, 1.509, 4.141], [10.328, 0.272, 9.329], [7.909, 3.751, 3.758], [5.127, 1.538, 7.028], [4.363, 5.51, 9.161], [10.694, 6.208, 2.98], [9.154, 8.656, 5.411], [4.293, 2.235, 0.816], [9.558, 0.601, 1.822], [11.737, 8.855, 0.225]], "O": [[1.731, 6.321, 5.071], [7.44, 0.124, 10.322], [11.199, 10.106, 7.118], [2.664, 11.556, 1.702], [2.403, 9.522, 8.179], [3.84, 5.773, 6.575], [2.136, 3.845, 0.835], [0.084, 0.949, 6.32], [0.432, 1.622, 1.35], [7.418, 9.125, 7.388], [9.758, 11.221, 4.995], [7.013, 7.168, 9.413], [5.145, 7.371, 11.264], [8.398, 3.999, 6.556], [9.538, 6.638, 7.172], [1.719, 6.973, 7.509], [2.69, 1.031, 6.551], [11.794, 6.276, 9.413], [8.236, 1.314, 3.876], [7.365, 2.391, 8.938], [10.897, 8.728, 3.471], [5.534, 4.014, 5.187], [8.613, 6.078, 4.624], [4.291, 9.324, 2.981], [1.979, 1.972, 10.764], [7.587, 7.086, 0.07], [4.859, 10.653, 7.269], [8.978, 2.127, 11.071], [1.936, 4.427, 9.776], [1.064, 11.752, 8.5], [11.655, 10.937, 2.168], [9.057, 1.297, 6.957], [3.396, 8.332, 5.807], [0.376, 3.861, 4.702], [6.643, 6.275, 6.734], [1.223, 2.473, 8.231], [6.291, 2.304, 11.418], [6.031, 9.333, 5.032], [4.82, 7.975, 8.09], [9.339, 10.315, 11.06], [0.901, 6.091, 0.199], [1.368, 5.563, 2.642], [1.504, 9.067, 2.609], [10.105, 6.956, 0.523], [3.121, 3.854, 4.038], [11.496, 3.714, 11.167], [5.38, 3.785, 2.584], [10.037, 3.237, 8.786], [4.607, 1.712, 4.047], [0.244, 8.921, 9.413], [3.383, 6.219, 0.943], [3.831, 2.761, 9.017], [0.733, 11.221, 11.365], [3.068, 9.154, 0.335], [0.657, 10.666, 4.62], [6.991, 11.714, 5.847], [8.456, 5.159, 1.625], [7.474, 11.128, 1.037], [5.102, 6.769, 4.281], [2.592, 7.226, 10.161], [6.808, 9.433, 10.878], [9.034, 5.106, 10.807]], "Si": [[4.646, 3.324, 3.96], [7.791, 10.69, 11.354], [2.3, 2.879, 9.424], [1.331, 1.068, 7.359], [6.617, 7.828, 10.833], [0.24, 9.797, 3.313], [8.844, 6.003, 0.313], [7.436, 1.786, 10.462], [1.987, 5.432, 1.193], [2.665, 6.859, 6.229]]}}, "structure_relaxed_by_dft": {"cubic_cell_side_angstrom": 11.887, "positions_angstrom": {"Al": [[3.883, 9.289, 7.372], [4.661, 8.503, 4.458], [6.405, 10.289, 6.51], [8.6, 0.586, 5.462], [11.337, 11.287, 5.793], [0.969, 11.869, 1.126], [8.694, 2.778, 7.816], [0.555, 5.202, 10.63], [0.966, 2.756, 0.131], [2.96, 9.835, 1.971], [1.688, 4.853, 4.202], [1.257, 7.509, 9.137], [5.347, 5.763, 5.658], [3.444, 7.626, 11.654], [0.756, 10.054, 8.163], [9.861, 3.574, 10.538], [8.38, 5.739, 6.366], [6.526, 7.762, 7.839]], "Ba": [[9.693, 7.765, 9.409], [11.58, 4.71, 7.11], [2.916, 11.125, 10.36], [6.11, 11.481, 3.334], [5.857, 6.268, 1.938], [1.718, 1.513, 4.185], [10.353, 0.224, 9.377], [7.937, 3.776, 3.797], [5.14, 1.559, 7.029], [4.337, 5.574, 9.149], [10.742, 6.27, 3.001], [9.222, 8.699, 5.465], [4.281, 2.203, 0.882], [9.613, 0.653, 1.849], [11.747, 8.906, 0.225]], "O": [[1.715, 6.342, 5.099], [7.581, 0.067, 10.386], [11.256, 10.143, 7.118], [2.653, 11.605, 1.701], [2.419, 9.602, 8.182], [3.853, 5.819, 6.573], [2.164, 3.876, 0.811], [0.089, 0.958, 6.345], [0.466, 1.652, 1.358], [7.447, 9.175, 7.402], [9.803, 11.281, 5.008], [7.024, 7.2, 9.427], [5.153, 7.413, 11.298], [8.396, 4.023, 6.637], [9.564, 6.663, 7.227], [1.747, 7.016, 7.548], [2.697, 1.02, 6.6], [11.846, 6.289, 9.448], [8.265, 1.326, 3.886], [7.421, 2.334, 9.008], [10.938, 8.787, 3.498], [5.554, 4.06, 5.194], [8.675, 6.094, 4.673], [4.289, 9.386, 2.999], [2.032, 1.991, 10.799], [7.594, 7.054, 0.041], [4.883, 10.711, 7.262], [9.008, 2.131, 11.162], [1.931, 4.445, 9.809], [1.035, 11.791, 8.532], [11.69, 11.006, 2.178], [9.095, 1.325, 6.961], [3.397, 8.374, 5.813], [0.39, 3.857, 4.732], [6.668, 6.322, 6.747], [1.232, 2.474, 8.271], [6.286, 2.159, 11.48], [6.04, 9.383, 5.044], [4.842, 8.03, 8.08], [9.435, 10.256, 11.085], [0.875, 6.096, 0.198], [1.371, 5.568, 2.652], [1.491, 9.132, 2.603], [10.117, 6.994, 0.546], [3.131, 3.882, 4.068], [11.556, 3.702, 11.204], [5.383, 3.828, 2.58], [10.065, 3.227, 8.845], [4.635, 1.746, 4.048], [0.258, 8.95, 9.434], [3.365, 6.287, 0.953], [3.848, 2.821, 8.995], [0.686, 11.295, 11.421], [3.085, 9.21, 0.336], [0.655, 10.738, 4.629], [7.038, 11.755, 5.849], [8.479, 5.188, 1.658], [7.607, 11.115, 1.056], [5.12, 6.818, 4.291], [2.593, 7.268, 10.207], [6.88, 9.437, 10.94], [9.096, 5.1, 10.883]], "Si": [[4.663, 3.368, 3.968], [7.899, 10.668, 11.415], [2.323, 2.904, 9.447], [1.325, 1.066, 7.401], [6.64, 7.838, 10.864], [0.23, 9.864, 3.322], [8.875, 6.011, 0.331], [7.486, 1.729, 10.534], [1.982, 5.461, 1.191], [2.665, 6.9, 6.242]]}}, "run_times": ["melt and quench on the learned potential PET-MAD-S 1.6 (with VASP's single points, to correct its pressure), 6 runs (98 to 105 atoms): 4,172 to 11,579 s each on 4 vCPUs (AMD EPYC, Intel Xeon).", "r²SCAN+rVV10 relaxation in VASP, 6 runs (98 to 105 atoms): 538 to 1,623 s each on 16 vCPUs (AMD EPYC, Intel Xeon).", "r²SCAN response to a field in VASP, 4 runs (98 to 105 atoms): 1,173 to 1,836 s each on 16 vCPUs (AMD EPYC).", "r²SCAN+rVV10 force constants in VASP, 4 runs (98 to 105 atoms): 520 to 1,247 s each on 16 vCPUs (AMD EPYC, Intel Xeon).", "r²SCAN+rVV10 elastic constants in VASP, 5 runs (98 to 105 atoms): 836 to 1,800 s each on 16 vCPUs (AMD EPYC, Intel Xeon).", "HSE06 levels in VASP, 4 runs (98 to 105 atoms): 184 to 355 s each on 16 vCPUs (AMD EPYC, Intel Xeon).", "r²SCAN optical spectrum in VASP, 4 runs (98 to 105 atoms): 561 to 1,438 s each on 16 vCPUs (AMD EPYC, Intel Xeon).", "r²SCAN+rVV10 elastic constants in VASP, with no result: 815 s on 16 vCPUs (Intel Xeon)."]}